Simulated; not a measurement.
{"formula": "Na5Fe3F14", "space_group": "P2_1/c", "property": "Bader charges", "method": {"name": "r²SCAN+U (U = 2.5 eV on Fe), with Bader's analysis of the density", "program": "our DFT code", "known_error": "In our tests on over 100 crystals, our DFT code's and VASP's mean charges of an element differed by 0.01 e in the median, and by about 0.3 e at most, in perchlorates, where our DFT code's match a calculation with all the electrons."}, "notes": ["A Bader charge is not an oxidation state: in a salt it's usually smaller, and in an alloy it also counts how the atoms share the space.", "Our own script averages the atoms' charges, and gives any maximum of the density on a bond between two like atoms of a non-metal or metalloid to those atoms.", "The remaining notes are on the crystal's structure and ground state.", "In our tests on five chlorides and bromides, the gap in r²SCAN with a U was up to 1.5 eV too narrow. We have tested no fluoride, whose gap may be several eV too narrow.", "r²SCAN+U can choose the wrong magnetic order, or give one to a crystal that really has none."], "caution": "The crystal's structure or ground state is in some doubt; see the notes after the results.", "values": {"mean_charges_e": {"Na": 0.92, "Fe": 2.14, "F": -0.79}, "mean_basin_volumes_Å3": {"Na": 8.7, "Fe": 7.1, "F": 15.3}}, "structure": {"cell": {"a": 7.385, "b": 7.293, "c": 12.623, "beta": 124.91}, "sites": [["Na", "2a", 0, 0, 0], ["Na", "4e", 0.0086, 0.2403, 0.735], ["Na", "4e", 0.4942, 0.6913, 0.2517], ["Fe", "2b", 0.5, 0, 0], ["Fe", "2c", 0, 0, 0.5], ["Fe", "2d", 0.5, 0, 0.5], ["F", "4e", 0.1145, 0.6557, 0.1479], ["F", "4e", 0.1455, 0.2138, 0.6063], ["F", "4e", 0.1811, 0.005, 0.8832], ["F", "4e", 0.2525, 0.5789, 0.0007], ["F", "4e", 0.3052, 0.0601, 0.3224], ["F", "4e", 0.4556, 0.5688, 0.6308], ["F", "4e", 0.4927, 0.2524, 0.0551]], "relaxed_in": "r²SCAN+U (U = 2.5 eV on Fe)", "starting_structure": "a measured one from the Crystallography Open Database"}, "ground_state": {"method": "r²SCAN+U", "program": "our DFT code", "energy_above_hull_meV_per_atom": 9, "magnetic_order": "ferrimagnetic", "kind_of_order_is_decided_in_this_method": false}, "notes_on_the_results": {"notes": ["The remaining notes are on the crystal's structure and ground state.", "The magnetic order is undecided, since the lowest states are too close to rank with confidence."]}, "run_times": {"this_property": ["Our DFT code, r²SCAN+U single point with Bader charges (44 atoms, 72 k-points, spin-polarised): 2.1 min on 16 vCPUs (AMD EPYC)."]}}